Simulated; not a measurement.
{"formula": "CsCrTiF6", "space_group": "C2", "property": "band gap", "method": {"name": "HSE06, without phonons or spin–orbit coupling", "program": "dft", "known_error": "In our tests on 44 magnetic insulators of 3d metals, HSE06 missed the measured gap, mostly an edge of absorption, by 0.7 eV on average, and was usually too wide."}, "notes": ["Excitations within a partly filled d shell can absorb light far below this gap.", "Coordinates of k are in the reciprocal axes of the conventional cell.", "The remaining notes are on the crystal's structure and ground state.", "r²SCAN+U can choose the wrong magnetic order, or give one to a crystal that really has none.", "With a U, an order of the d orbitals can distort a crystal far more than it really does."], "caution": "The crystal's structure or ground state is in some doubt; see the notes after the results.", "values": {"band_gap_eV": 2.97, "gap_type": "direct", "valence_top_at": "zone-boundary point k = (0, 1, 0)", "conduction_bottom_at": "zone-boundary point k = (0, 1, 0)", "least_direct_gap_eV": 2.97, "sizes_of_the_largest_moments_within_atomic_spheres_μB": {"Cr": 3.14, "Ti": 0.71}}, "structure": {"cell": {"a": 10.426, "b": 10.792, "c": 7.265, "beta": 132.41}, "sites": [["Cs", "2a", 0, 0, 0], ["Cs", "2b", 0, 0.2549, 0.5], ["Cr", "4c", 0.0001, 0.6261, 0.7502], ["Ti", "4c", 0.25, 0.3759, 0.2497], ["F", "2a", 0, 0.3179, 0], ["F", "2a", 0, 0.7015, 0], ["F", "2b", 0, 0.551, 0.5], ["F", "2b", 0, 0.9339, 0.5], ["F", "4c", 0.2009, 0.5194, 0.373], ["F", "4c", 0.2019, 0.7322, 0.8742], ["F", "4c", 0.2155, 0.4754, 0.0041], ["F", "4c", 0.2155, 0.7762, 0.5048]], "relaxed_in": "r²SCAN+U (U = 1 eV on Cr and 1.4 eV on Ti)", "starting_structure": "a calculated one from the Alexandria database"}, "ground_state": {"method": "r²SCAN+U", "program": "dft", "energy_above_hull_meV_per_atom": 8, "band_gap_eV": 1.46, "magnetic_order": "ferromagnetic"}, "notes_on_the_results": {"notes": ["Both edges belong to the majority spin.", "The valence bands are as high at the zone-boundary point k = (0.5, 0.5, 0), to within 0.01 eV.", "The remaining notes are on the crystal's structure and ground state.", "The crystal's structure is within 0.1 Å of space group C2/c.", "The crystal's relaxation began in space group Imma with 18 atoms in the primitive cell, and didn't keep that symmetry.", "The lowest calculated mixture of competing phases rests on the fitted energy of Cr, with which that metal's compounds are usually off by 0.1 eV for each of its atoms, and seldom by over 0.3. Alloys and other metal-rich compounds of Cr are left out in r²SCAN+U, and one of them might lower the mixture."]}, "run_times": {"this_property": ["HSE06 single point with band energies (18 atoms, 3×3×3 k-mesh, bands at 7 k-points, spin-polarised): 2.0 min on 16 vCPUs (Intel Xeon)."]}}